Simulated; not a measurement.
{"formula": "TaZnGaAl", "space_group": "I-4m2", "property": "optical response and colour of a metal", "method": {"name": "r²SCAN", "program": "dft", "known_error": "In our tests on 21 metals, its reflectance near 633 nm missed the measured one by 4 percentage points in the median, but by 19 to 28 in copper, TiN and AuAl₂, and in an earlier test by 38 in VN."}, "notes": ["The spectrum is that of independent particles, without local fields or spin–orbit coupling. The free electrons' damping isn't calculated, but taken as 0.1 eV. The transitions between bands are smeared by 0.1 eV, and their lifetimes, which would smooth peaks and dips, are left out.", "A reflectance is a flat surface's at normal incidence, and the colour is that of its mirror reflection in daylight. They and ε are means over polarisations. The film is free-standing and has that mean ε, and the sunlight is AM1.5G. The sphere is far smaller than the wavelength, and a value for a range is a mean over photon energy. The dip is the lowest clear local minimum from 390 to 750 nm, and its place is only rough.", "The lowest plasmon is taken as the first energy at which ε₁ rises through zero with an ε₂ under 2, or under 5 if that zero is sharp. The strongest peak of energy loss can lie far higher. Over 8 eV ε₁ often grazes zero, so the plasmon can be many eV wide, and another zero could have counted. Its energy hasn't been tested against measurement."], "values": {"unscreened_plasma_energy_of_free_electrons_eV": 4.66, "polarisation_of_plasmon_and_onset": "none, as they are those of the mean ε", "lowest_plasmon_eV": 17.01, "interband_onset_eV": null, "reflectance_percent": {"450 nm": 48, "550 nm": 42, "633 nm": 42, "650 nm": 42}, "permittivity_at_633_nm": {"ε1": 10, "ε2": 14}, "dip_in_reflectance": {"wavelength_nm": 740, "reflectance_percent": 40}, "interband_ε2": {"0.5 eV": 16, "0.75 eV": 12, "1 eV": 15, "1.25 eV": 18, "1.5 eV": 13, "2 eV": 14, "3 eV": 21, "5 eV": 18}, "colour_CIELAB": {"L*": 71, "a*": 3, "b*": -5, "C*": 6}, "sunlight_absorbed_by_an_opaque_piece_percent": 52, "daylight_through_a_10_nm_film_percent": 31, "width_of_hyperbolic_range_eV": 0.0, "absorption_of_a_small_sphere_in_water_um2_per_um3": {"400 to 700 nm": 8.3, "700 to 1350 nm": 6.9}, "mean_interband_ε2_from_800_to_2500_nm": 15}, "structure": {"cell": {"a": 3.761, "c": 8.702}, "sites": [["Ta", "2a", 0, 0, 0], ["Zn", "2c", 0, 0.5, 0.25], ["Ga", "2d", 0, 0.5, 0.75], ["Al", "2b", 0, 0, 0.5]], "relaxed_in": "r²SCAN", "starting_structure": "a calculated one from the Alexandria database"}, "ground_state": {"method": "r²SCAN", "program": "dft", "energy_above_hull_meV_per_atom": 109, "magnetic_order": "none"}, "notes_on_the_results": {"notes": ["The free electrons' plasma energy is 4.66 eV (4.6 across c and 4.7 along c). The mean ε₁ first rises through zero at 0.93 eV, but with an ε₂ of 15 that is too damped to count as a plasmon. The lowest zero that is sharp, or has little loss, is the plasmon at 17.01 eV.", "Up to 8 eV, the mean ε₂ of the transitions between bands has local peaks of 18 at 1.2 eV, 21 at 3.0 eV and 20 at 4.6 eV. It is already over 1 at 0.3 eV, the lowest energy that is looked at, so no onset is given. A clear window, in which it stays under 1 just above the plasmon, is looked for only where the plasmon lies under 5 eV.", "At 633 nm, depending on the polarisation, it reflects 39% across c and 48% along c, a contrast of 8 points by the unrounded values.", "Between 0.5 and 5 eV, a small sphere of it in water absorbs with its most prominent peak at 1.52 eV, where its cross-section for each volume is 8.6 μm² per μm³ and ε is 3.9 + 14i for the polarisation that absorbs most. By 5 eV that cross-section has risen further, to 28. The sphere's plasmon needs ε₁ near −3.5 and a small ε₂.", "From 4.62 eV to 5.30 eV, ε₁ is negative for one polarisation and positive for another, and that is the widest of several such stretches. But to count as hyperbolic it has to be larger in size than ε₂ in both, and no such range is 0.05 eV wide. Within that stretch it comes nearest at 5.04 eV, where ε is −5.2 + 19i across c and 3.7 + 15i along c."]}, "run_times": {"this_property": ["r²SCAN single point with independent-particle optics (4 atoms, 972 k-points, 486-point k-mesh for the optics, 46 bands, k·p interpolation between the k-points): 34 s on 4 vCPUs (Intel Xeon)."]}}